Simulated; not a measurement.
{"formula": "RuSi0.733Al0.267", "space_group": "Pm-3m", "property": "random alloy", "of": {"alloy": "RuSi1-xAlx", "x": 0.267}, "method": {"name": "r²SCAN on a special quasirandom cell of 60 atoms, at 0 K and without the entropy of mixing", "program": "The DFT code, and icet 4.0 for the arrangement", "known_error": "We have no test on such alloys, and in our tests on eight alloys of two metals, the mixing energy missed the measured or fitted one by 17 meV per atom on average, and by 48 in Cu–Au."}, "notes": ["Neither end member was found to have moments, and the cell was calculated without spin.", "The distances are means over each shared site's 8 nearest atoms.", "Our list of phases has no other structure of this formula, so none was compared."], "structure": {"cell": {"a": 2.924}, "sites": [["Ru", "1a", 0, 0, 0], [{"Si": 0.733, "Al": 0.267}, "1b", 0.5, 0.5, 0.5]], "relaxed_in": "r²SCAN", "starting_structure": "one between the relaxed RuSi and RuAl, both begun in the structure of RuSi, which is a calculated one from the Materials Project"}, "values": {"mixing_energy_meV_per_atom": -67.5, "interaction_parameter_eV_per_shared_site": -0.69, "formation_energy_eV_per_atom": -0.734, "density_g_per_cm3": 8.56, "volume_Å3_per_atom": 12.5, "volume_above_vegards_law_percent": -0.8, "mean_nearest_neighbour_distances_Å": {"Ru–Si": 2.52, "Ru–Al": 2.56}}, "ground_state": {"method": "r²SCAN", "program": "dft", "energy_above_hull_meV_per_atom": 2}, "notes_on_the_results": {"notes": ["Among measured and predicted phases the hull is of Ru4AlSi3 (R-3m) and Ru2AlSi (P4/mmm), and lies 69 meV per atom below the end members in this structure, from which the mixing energy is taken.", "The mixing energy takes the end members on the cell's own k-points, and would be −67.8 meV per atom with them on their usual meshes. In our tests on small cells of metals, the k-points left errors of up to 4 meV per atom in the mixing energy.", "The structure is the supercell's average, in RuSi's symmetry, and the atoms lie up to 0.09 Å from its sites. A learned potential took the relaxation's first steps, and DFT finished it.", "The formation energy is relative to hcp Ru, diamond Si and fcc Al."]}, "run_times": {"this_property": ["r²SCAN single point, 14 runs: from 3 s (2 atoms, 500 k-points, spin-polarised) to 27 s (2 atoms, 4,200 k-points) on 4 vCPUs (AMD EPYC), summing to 1.7 min.", "r²SCAN single point (60 atoms, 140 k-points): 3.2 min on 16 vCPUs (AMD EPYC).", "r²SCAN relaxation, 4 runs (2 atoms, 4 steps): from 5 s (3,456 k-points) to 8 s (8,788 k-points) on 4 vCPUs (AMD EPYC), summing to 24 s.", "r²SCAN relaxation (60 atoms, 60 k-points, 4 steps): 2.3 min on 16 vCPUs (AMD EPYC).", "r²SCAN single point with band energies, 2 runs (2 atoms, bands at 288 k-points): 5 s (2,048 k-points) and 6 s (13×13×13 k-mesh) on 4 vCPUs (AMD EPYC).", "The learned potential PET-MAD, first guess at the structure, which DFT may not use (2 atoms): 13 s on 4 vCPUs (AMD EPYC).", "The learned potential PET-MAD, relaxations of the shaken end members, with the choice of their supercell (60 atoms): 31 s on 4 vCPUs (AMD EPYC).", "icet and the learned potential PET-MAD, search for a special quasirandom structure, and its relaxation to start DFT from (60 atoms): 21 s on 4 vCPUs (AMD EPYC).", "Together these used 1.7 vCPU-hours.", "Its runs, timed or not, include those on its pure end members."]}}